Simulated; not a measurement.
{"formula": "LaCu13", "space_group": "Fm-3c", "property": "surface energy and work function", "of": {"face": "(1 1 0)", "terminations": ["LaCu, with Cu at 0.52 Å beneath it as cut", "Cu, with 2 Cu at 0.43 Å beneath it as cut"]}, "method": {"name": "r²SCAN on a slab", "program": "dft", "known_error": "In our r²SCAN tests, work functions were 0.2 eV too low on average and up to 0.7 (37 faces of 16 crystals), and five elements' mean surface energies within 21% of measurement; compounds' are untested."}, "notes": ["The surface stress is rough: in our test on one face of a metal, it went from 0.8 to 1.9 N/m with the mesh and the thickness.", "The cut breaks 42.9 Cu–Cu (2.45 to 2.67 Å) and 25.8 La–Cu (3.35 Å) bonds per nm², for the two new faces together.", "The slab's two sides differ, so its energy and stress are their means, and any pair of numbers is in the order of the terminations.", "The slab is bare and stoichiometric. A learned potential (PET-OMat) chose its cut and starting positions, from which r²SCAN relaxed it, with its middle held. A reconstruction may have been missed, and no other thickness was tried."], "structure": {"cell": {"a": 11.477}, "sites": [["La", "8a", 0.25, 0.25, 0.25], ["Cu", "8b", 0, 0, 0], ["Cu", "96i", 0, 0.1162, 0.1797]], "relaxed_in": "r²SCAN", "starting_structure": "a calculated one from the Materials Project", "slab": {"atoms": 84, "thickness_A": 12.2, "surface_cell": {"a": 8.12, "b": 11.48, "gamma": 90.0}}}, "values": {"mean_surface_energy_J_per_m2": 1.58, "work_function_eV": [3.26, 4.31], "mean_tensile_surface_stress_averaged_over_directions_N_per_m": 1.1, "outer_atoms_move_out_from_slab_middle_A": [{"La": -0.38, "Cu": 0.0}, {"Cu": -0.15}]}, "ground_state": {"method": "r²SCAN", "program": "dft", "energy_above_hull_meV_per_atom": 0, "magnetic_order": "none"}, "notes_on_the_results": {"notes": ["Another cut of this face gives 1.59 J/m²."]}, "run_times": {"this_property": ["The learned potential PET-OMat, first guess at the structure, which DFT may not use (28 atoms): 8 s on 4 vCPUs (Intel Xeon).", "The learned potential PET-OMat, screening and relaxations of candidate slabs, 3 runs (at most 112 atoms): from 84 s (1 face) to 3.2 min (6 faces) on 16 vCPUs, summing to 7.4 min.", "r²SCAN relaxation in a fixed cell, 7 runs (cell with vacuum): from 27 s (56 atoms, 25 k-points, 4 steps) to 8.8 min (112 atoms, 15 k-points, 5 steps) on 16 vCPUs, summing to 22 min.", "r²SCAN single point, 11 runs: from 44 s (56 atoms, 49 k-points, cell with vacuum) to 6.7 min (56 atoms, 280 k-points) on 16 vCPUs, summing to 29 min.", "Together these used 16 vCPU-hours.", "These runs were for 7 cuts of its faces together."]}}